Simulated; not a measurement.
{"formula": "Ti2V2N3", "space_group": "C2/m", "property": "relaxed structure and formation energy", "method": {"name": "r²SCAN", "program": "dft", "known_error": "On magnetic metals in our tests, it missed measured formation enthalpies by 0.08 eV per atom and volumes by 2% on average. Its competing phases and elements may have used any of our builds. Put on one zero, their energies agreed within 0.13 meV per atom in nine of ten, but about one magnetic run in fifty ended in another state."}, "notes": ["A learned potential took the relaxation's first steps, and DFT finished it. No distortion of lower symmetry was looked for, except any that an order of spins or orbitals brings, so the crystal may be unstable against one.", "The hull is built from a list of measured and predicted phases of these elements, in the same method. Most of those were relaxed by a learned potential and then loosely by DFT, which in a few left the potential's cell as it was.", "In our tests the cohesive energies of 22 transition metals missed by 0.4 eV per atom on average, and a compound carries its elements' errors in proportion.", "The states at the Fermi level are averaged over about 0.1 eV.", "A label such as N1 counts that element's sites, in the structure's order.", "The formation energy is relative to ω-Ti (lower in r²SCAN than its usual form), bcc V and N₂ molecules.", "Our list of phases has no other structure of this formula, so none was compared."], "caution": "Some of these results are doubtful; see the notes after them.", "values": {"formation_energy_eV_per_atom": -1.507, "energy_above_hull_meV_per_atom": 72, "cohesive_energy_eV_per_atom": 6.23, "band_gap_eV": 0.0, "states_at_fermi_level_per_eV_per_atom": 0.49, "unenhanced_sommerfeld_coefficient_mJ_per_K2_per_mol_of_atoms": 1.14, "density_g_per_cm3": 5.6, "volume_Å3_per_atom": 10.14, "magnetic_order": "ferromagnetic", "kind_of_order_is_decided_in_this_method": false, "net_moment_μB_per_formula_unit": 0.61, "dimensions_of_bonding": 3, "is_polar": false, "nearest_neighbours_Å": {"V–N": 2.0, "Ti–N": 2.06}, "neighbours": {"Ti": "5 N (1 at 2.06, 2 at 2.09 and 2 at 2.10 Å), 7 V at 2.83 to 2.99 Å and 5 Ti (2 at 2.95, 2 at 2.99 and 1 at 3.00 Å)", "V": "4 N (3 at 2.00 and 1 at 2.01 Å), 4 V (2 at 2.67 and 2 at 2.95 Å) and 7 Ti at 2.83 to 2.99 Å", "N1": "2 V at 2.01 Å and 4 Ti at 2.10 Å", "N2": "3 V at 2.00 Å and 3 Ti (1 at 2.06 and 2 at 2.09 Å)"}, "lowest_mixture_of_other_formulas": [{"formula": "TiN", "space_group": "Fm-3m", "share_of_atoms": 0.571, "formation_energy_eV_per_atom": -1.943, "structure_is_from": "the Materials Project"}, {"formula": "V2N", "space_group": "P-31m", "share_of_atoms": 0.429, "formation_energy_eV_per_atom": -1.094, "structure_is_from": "the Materials Project"}], "energy_above_that_mixture_meV_per_atom": 72}, "structure": {"cell": {"a": 9.798, "b": 2.951, "c": 5.067, "beta": 104.18}, "sites": [["Ti", "4i", 0.381, 0, 0.138], ["V", "4i", 0.1431, 0, 0.3612], ["N", "2a", 0, 0, 0], ["N", "4i", 0.2467, 0, 0.7543]], "relaxed_in": "r²SCAN", "before_relaxation": {"source": "a calculated one from the Alexandria database", "space_group": "C2/m", "cell": {"a": 9.909, "b": 2.967, "c": 5.082, "beta": 104.3}, "sites": [["Ti", "4i", 0.3793, 0, 0.1357], ["V", "4i", 0.1424, 0, 0.3562], ["N", "2a", 0, 0, 0], ["N", "4i", 0.2453, 0, 0.7509]]}}, "notes_on_the_results": {"notes": ["Through its 5 N, Ti shares edges with 5 Ti and 3 V, and corners with 2 Ti (Ti–N–Ti 180°) and 7 V. Through its 4 N, V shares edges with 3 Ti and 2 V, and corners with 7 Ti and 3 V (V–N–V 95 to 180°).", "The magnetic order is undecided, since the lowest states are too close to rank with confidence. DFT often gives a metal weak moments that the real one lacks, so this one's may not be real."]}, "run_times": {"relaxation_and_ground_state": ["The learned potential PET-OMat, first guess at the structure, which DFT may not use (7 atoms): 10 s on 4 vCPUs (AMD EPYC).", "r²SCAN single point, 6 runs (7 atoms): from 10 s (432 k-points, light settings) to 41 s (432 k-points, spin-polarised, light settings) on 4 vCPUs, summing to 2.1 min.", "r²SCAN single point, 6 runs (spin-polarised): from 10 s (14 atoms, 288 k-points, light settings) to 37 s (7 atoms, 1,280 k-points) on 16 vCPUs, summing to 2.1 min.", "r²SCAN relaxation, 2 runs (7 atoms, 540 k-points): 7 s (8 steps) and 31 s (spin-polarised, 7 steps) on 16 vCPUs.", "r²SCAN single point with band energies (7 atoms, 1,280 k-points, bands at 881 k-points, spin-polarised): 40 s on 16 vCPUs (AMD EPYC).", "Together these used 64 vCPU-minutes."]}}